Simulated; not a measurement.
{"material": "amorphous Ti₃₅Al₃₄Hf₃₁ oxide", "family": "amorphous high-κ oxides", "design": {"base": "Al", "second": "Ti", "second_percent": 35, "third": "Hf", "third_percent": 31, "fourth": null, "fourth_percent": 0, "nitrogen": 0}, "nominal_atomic_percent": {"Al": 12.01, "Hf": 10.95, "O": 64.66, "Ti": 12.37}, "method": "One cell of this glass, which learned potentials quenched from the melt and DFT then relaxed. One cell's values scatter about the glass's. Springs kept the hot anions from pairing. So fast a quench leaves more disorder than a real glass has, and the composition may really crystallise or unmix. VASP then calculated the cells in r²SCAN+rVV10 at one k-point, without spin. A cell counts as relaxed if no force is over 0.15 eV/Å. A learned potential proposes how the ions follow a strain or a field, and directions in which it slides are pinned. That can leave one cell's modulus a fifth too high. The moduli are Voigt's averages, an upper bound. Neighbours are counted within 1.32 times the cation's usual distance to its three nearest anions, and their means are over the cations. The mean bond length averages each kind of bond's median. The formation energy is from the elements' crystals and molecules, whose runs had their own cutoff and k-meshes, with no correction. The electrons' responses are plain r²SCAN's. The spectrum is of independent electrons on a finer mesh, with the empty bands raised by HSE06's shift. Tauc's line is fitted where α is 30,000 to 200,000 per cm, and no gap is given where it ends well below the cells' lowest transitions. The index is at 633 nm, from ε∞ in a finite field, with that spectrum's dispersion.", "check_against_measurements": {"summary": "Against measurements on dense films and bulk glasses of oxides and oxynitrides, this method's mean error, and its root-mean-square error in a change, were: density 1% low and 5% (45 cases); Young's modulus 18% low and 21% (29 cases); index 1% high and 3% (34 cases); dielectric constant κ 3% low and 37% (76 cases); Tauc gap 13% low and 23% (31 cases, and 1 with no value). Over amorphous materials of all sorts, they were 1% high and 2% for 50 bond lengths, and 1% high and 13% for 53 coordination numbers. No formation energy or thermal conductivity was compared.", "properties": {"density": {"bar": "met", "least_change_taken_as_resolved": "12%"}, "Young's modulus": {"bar": "missed, with an error in a change of 21% (23% among films), against a bar of 11% and 64% for predicting no change", "least_change_taken_as_resolved": "26%"}, "refractive index": {"bar": "missed, with an error in a change of 4.1% among films, against a bar of 3.5% and 19% for predicting no change", "least_change_taken_as_resolved": "7%"}, "dielectric constant κ": {"bar": "missed, with an error in a change of 37% (45% among films), against a bar of 15% and 90% for predicting no change", "least_change_taken_as_resolved": "57%"}, "Tauc gap": {"bar": "missed, with an error in a change of 23%, against a bar of 9% and 39% for predicting no change", "least_change_taken_as_resolved": "26%"}, "mean bond length": {"bar": "missed, with an error in a change of 2.7% among films, against a bar of 2% and 22% for predicting no change", "least_change_taken_as_resolved": "4%"}, "mean coordination number": {"bar": "missed, with an error in a change of 13% (15% among films), against a bar of 10% and 69% for predicting no change", "least_change_taken_as_resolved": "17%"}}}, "atoms_in_the_cell": {"Al": 12, "Hf": 11, "O": 66, "Ti": 13}, "density_g_per_cm3": 5.467, "youngs_modulus_gpa": 115.329, "mean_coordination": 5.5, "mean_bond_length_angstrom": 1.958, "formation_energy_ev_per_atom": -3.399, "static_dielectric_constant": 18.105, "refractive_index": 2.053, "tauc_gap_ev": 4.317, "bulk_modulus_gpa": 113.202, "shear_modulus_gpa": 43.35, "electronic_dielectric_constant": 4.056, "hse06_gap_between_levels_at_gamma_ev": 4.419, "failures": [], "structure_from_the_learned_potential": {"cubic_cell_side_angstrom": 10.673, "positions_angstrom": {"Al": [[3.393, 7.55, 0.53], [9.185, 1.89, 10.303], [8.77, 6.77, 9.451], [6.459, 0.918, 1.492], [5.082, 1.94, 4.061], [10.429, 4.337, 10.627], [4.994, 4.855, 2.675], [1.964, 8.879, 2.937], [7.985, 2.11, 4.195], [9.75, 9.707, 8.56], [7.183, 3.39, 1.059], [6.212, 7.074, 4.651]], "Hf": [[5.781, 6.22, 9.547], [6.168, 1.238, 6.787], [0.266, 8.014, 0.277], [2.297, 3.787, 2.769], [10.562, 4.452, 4.659], [0.205, 9.947, 5.416], [8.339, 5.983, 1.728], [4.049, 9.545, 5.606], [1.946, 8.629, 7.958], [9.695, 2.479, 7.242], [0.791, 5.695, 7.758]], "O": [[5.457, 0.819, 8.841], [5.085, 2.079, 0.723], [5.057, 0.701, 2.778], [6.244, 2.768, 5.198], [9.494, 5.899, 8.031], [2.77, 0.674, 10.347], [4.258, 3.371, 3.42], [5.45, 5.362, 7.896], [0.361, 4.026, 6.652], [3.339, 9.738, 2.047], [9.953, 6.083, 0.043], [4.894, 6.119, 3.859], [4.437, 0.864, 5.348], [3.682, 9.691, 7.734], [5.836, 9.87, 6.63], [2.366, 1.782, 2.123], [9.761, 5.498, 3.133], [1.127, 7.161, 9.197], [1.19, 10.524, 3.664], [4.732, 7.473, 5.977], [10.495, 0.929, 6.392], [7.424, 6.957, 8.194], [3.165, 8.212, 4.156], [7.323, 0.558, 4.927], [7.57, 1.722, 0.249], [6.593, 4.831, 2.005], [7.16, 10.036, 2.269], [0.593, 2.886, 3.539], [3.549, 3.313, 9.7], [3.176, 8.744, 9.94], [7.608, 7.142, 3.409], [2.06, 9.593, 6.052], [9.298, 8.428, 9.737], [1.823, 5.153, 4.178], [0.687, 8.061, 3.951], [6.919, 5.469, 5.668], [3.763, 6.184, 10.07], [9.935, 0.719, 9.212], [9.801, 6.307, 5.495], [2.125, 6.867, 6.744], [7.046, 2.315, 2.645], [5.338, 10.268, 0.549], [5.719, 8.892, 4.063], [1.238, 4.2, 1.038], [8.109, 9.904, 7.891], [5.174, 2.867, 7.564], [3.847, 4.797, 5.867], [0.642, 9.952, 1.228], [8.856, 4.036, 0.983], [9.616, 7.751, 1.886], [10.548, 1.704, 0.812], [3.597, 4.898, 1.567], [9.199, 9.16, 4.463], [9.727, 3.258, 9.309], [1.917, 7.588, 1.49], [10.602, 8.886, 7.19], [7.45, 7.945, 5.887], [6.277, 4.064, 10.145], [9.045, 3.15, 5.227], [9.368, 1.122, 3.397], [4.958, 7.657, 1.346], [7.83, 2.051, 7.476], [1.244, 4.602, 9.333], [7.45, 6.52, 10.647], [0.816, 9.61, 9.397], [5.685, 8.401, 9.109]], "Ti": [[6.873, 8.743, 7.581], [8.248, 6.369, 6.509], [4.568, 9.85, 9.397], [5.171, 9.22, 2.181], [0.281, 1.192, 2.697], [9.738, 7.426, 3.735], [5.436, 4.326, 6.412], [0.949, 0.398, 10.515], [7.485, 9.665, 4.019], [3.381, 6.523, 5.166], [2.726, 4.643, 10.492], [3.681, 0.882, 1.32], [5.229, 2.65, 9.521]]}}, "structure_relaxed_by_dft": {"cubic_cell_side_angstrom": 10.639, "positions_angstrom": {"Al": [[3.359, 7.512, 0.528], [9.159, 1.908, 10.251], [8.727, 6.765, 9.435], [6.466, 0.884, 1.484], [5.09, 1.931, 4.043], [10.39, 4.348, 10.595], [4.969, 4.833, 2.672], [1.966, 8.836, 2.943], [7.963, 2.108, 4.194], [9.708, 9.708, 8.51], [7.151, 3.364, 1.058], [6.184, 7.034, 4.664]], "Hf": [[5.752, 6.218, 9.529], [6.182, 1.211, 6.775], [0.255, 8.025, 0.267], [2.287, 3.763, 2.747], [10.541, 4.421, 4.655], [0.211, 9.929, 5.391], [8.304, 5.957, 1.738], [4.041, 9.51, 5.59], [1.936, 8.616, 7.925], [9.678, 2.488, 7.246], [0.777, 5.701, 7.714]], "O": [[5.461, 0.809, 8.823], [5.091, 2.058, 0.718], [5.043, 0.676, 2.771], [6.247, 2.756, 5.182], [9.448, 5.881, 8.024], [2.83, 0.601, 10.28], [4.235, 3.342, 3.406], [5.437, 5.316, 7.884], [0.386, 4.01, 6.64], [3.331, 9.688, 2.027], [9.913, 6.092, 0.056], [4.876, 6.081, 3.865], [4.452, 0.854, 5.328], [3.685, 9.668, 7.707], [5.824, 9.818, 6.601], [2.335, 1.773, 2.033], [9.743, 5.483, 3.131], [1.097, 7.156, 9.163], [1.199, 10.483, 3.625], [4.727, 7.437, 5.963], [10.452, 0.936, 6.364], [7.386, 6.929, 8.174], [3.166, 8.192, 4.147], [7.328, 0.551, 4.939], [7.566, 1.701, 0.259], [6.564, 4.806, 2.001], [7.159, 9.987, 2.275], [0.602, 2.86, 3.525], [3.508, 3.263, 9.668], [3.136, 8.693, 9.898], [7.583, 7.1, 3.419], [2.059, 9.609, 6.049], [9.258, 8.431, 9.694], [1.838, 5.141, 4.164], [0.696, 8.038, 3.979], [6.886, 5.444, 5.659], [3.726, 6.162, 10.018], [9.916, 0.763, 9.132], [9.792, 6.272, 5.511], [2.123, 6.872, 6.712], [7.009, 2.291, 2.65], [5.345, 10.214, 0.559], [5.708, 8.845, 4.054], [1.225, 4.221, 1.037], [8.063, 9.914, 7.853], [5.132, 2.826, 7.525], [3.8, 4.781, 5.884], [0.619, 9.968, 1.197], [8.823, 4.025, 0.98], [9.581, 7.75, 1.892], [10.529, 1.729, 0.773], [3.587, 4.884, 1.553], [9.176, 9.127, 4.46], [9.689, 3.288, 9.275], [1.888, 7.57, 1.493], [10.555, 8.861, 7.153], [7.432, 7.908, 5.878], [6.257, 4.037, 10.112], [9.02, 3.151, 5.214], [9.338, 1.118, 3.373], [4.929, 7.601, 1.335], [7.798, 2.108, 7.475], [1.235, 4.608, 9.295], [7.413, 6.518, 10.628], [0.807, 9.617, 9.346], [5.635, 8.364, 9.083]], "Ti": [[6.845, 8.713, 7.576], [8.227, 6.33, 6.504], [4.51, 9.839, 9.37], [5.155, 9.164, 2.18], [0.283, 1.174, 2.651], [9.72, 7.397, 3.714], [5.404, 4.297, 6.396], [0.982, 0.436, 10.454], [7.468, 9.621, 4.026], [3.346, 6.476, 5.15], [2.706, 4.625, 10.445], [3.701, 0.876, 1.31], [5.205, 2.647, 9.466]]}}, "run_times": ["melt and quench on the learned potential PET-MAD-S 1.6 (with VASP's single points, to correct its pressure), 6 runs (99 to 102 atoms): 3,635 to 12,279 s each on 4 vCPUs (AMD EPYC, Intel Xeon).", "r²SCAN+rVV10 relaxation in VASP, 6 runs (99 to 102 atoms): 339 to 2,996 s each on 16 vCPUs (AMD EPYC, Intel Xeon).", "r²SCAN response to a field in VASP, 4 runs (99 to 102 atoms): 1,204 to 2,258 s each on 16 vCPUs (AMD EPYC, Intel Xeon).", "r²SCAN+rVV10 force constants in VASP, 4 runs (99 to 102 atoms): 732 to 1,026 s each on 16 vCPUs (AMD EPYC).", "r²SCAN+rVV10 elastic constants in VASP, 6 runs (99 to 102 atoms): 753 to 1,406 s each on 16 vCPUs (AMD EPYC, Intel Xeon).", "HSE06 levels in VASP, 4 runs (99 to 102 atoms): 154 to 388 s each on 16 vCPUs (AMD EPYC, Intel Xeon).", "r²SCAN optical spectrum in VASP, 4 runs (99 to 102 atoms): 521 to 1,048 s each on 16 vCPUs (AMD EPYC, Intel Xeon)."]}